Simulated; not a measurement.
{"formula": "Mg3ZrAu4", "space_group": "P4/mmm", "property": "magnetic moments under pressure", "method": {"name": "r²SCAN, from cells of slightly less and more volume with the shape and atoms relaxed, at 0 K", "program": "dft", "known_error": "In our tests of r²SCAN on three strongly magnetic metals, the net moment's fall with pressure was within 12% of the measured one in two of them, but three times too small in YFe₂, and in 29 crystals whose d ln m/d ln V was 1 or more, another meta-GGA found no magnetic order in half, and typically differed by a factor of two in the rest."}, "notes": ["The values leave out spin–orbit coupling.", "The remaining notes are on the crystal's structure and ground state.", "r²SCAN can give a metal moments that are too large, or that the real one lacks, and can choose the wrong order."], "caution": "The crystal's structure or ground state is in some doubt; see the notes after the results.", "values": {"log_moment_slope_with_log_volume": 0.08, "hydrostatic_bulk_modulus_GPa": 100}, "structure": {"cell": {"a": 3.243, "c": 13.754}, "sites": [["Mg", "1a", 0, 0, 0], ["Mg", "2g", 0, 0, 0.2407], ["Zr", "1b", 0, 0, 0.5], ["Au", "2h", 0.5, 0.5, 0.12], ["Au", "2h", 0.5, 0.5, 0.364]], "relaxed_in": "r²SCAN", "starting_structure": "a calculated one from the Alexandria database"}, "ground_state": {"method": "r²SCAN", "program": "dft", "energy_above_hull_meV_per_atom": 24, "magnetic_order": "antiferromagnetic", "kind_of_order_is_decided_in_this_method": false}, "notes_on_the_results": {"notes": ["With 2% less and more volume (steps of 0.02 in ln V), and the shape and atoms relaxed, in the same magnetic order, the pressure changes by +2.11 and −1.90 GPa, which is a bulk modulus of 100 GPa. Each 1% of volume changes a by 0.35% and c by 0.30%.", "The integral of the spin density's size, which is 0.10 μB per atom, changes by −0.22% when squeezed and by +0.09% when stretched, so d ln m/d ln V is 0.08.", "The remaining notes are on the crystal's structure and ground state.", "The magnetic order is undecided, since the lowest states are too close to rank with confidence."]}, "run_times": {"this_property": ["r²SCAN relaxation in a fixed cell, 7 runs (16 atoms, 324 k-points, spin-polarised): from 33 s (1 step) to 72 s (4 steps) on 16 vCPUs (AMD EPYC), summing to 6.2 min."]}}